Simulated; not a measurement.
{"formula": "Ba4In2Te2S5", "space_group": "P4/mbm", "property": "shifts of the vibrations at Γ with pressure", "method": {"name": "harmonic modes at Γ, from force constants by displacements in r²SCAN+rVV10, in cells with 2% less and more volume, with the shape and atoms relaxed", "program": "The DFT code, with our own scripts for the modes and their slopes", "known_error": "In our tests on 14 insulators without moments, half of 62 measured slopes, all under 10 cm⁻¹ per GPa, were met within 0.4, and nine in ten within 1.1."}, "notes": ["A Grüneisen parameter is −d ln ν/d ln V, and a slope is that times the frequency over the bulk modulus, both at zero pressure and 0 K.", "In our tests, two codes' Grüneisen parameters differed by up to 0.15 for lines above 170 cm⁻¹, and mostly by up to 0.4 for those from 90 to 150, and none under 90 was compared. For a line near 90 cm⁻¹ that pressure softens fast, they were −5.9 and −4.4.", "Polar modes are taken at their transverse frequencies.", "The values leave out spin–orbit coupling.", "The remaining notes are on the crystal's structure and ground state.", "The gap in r²SCAN+rVV10 is typically 20 to 30% too narrow, by our tests.", "With spin–orbit coupling a gap in r²SCAN+rVV10 is usually too narrow, so it needn't be nearer the real one than the gap without."], "structure": {"cell": {"a": 8.37, "c": 11.042}, "sites": [["Ba", "4e", 0, 0, 0.2815], ["Ba", "4g", 0.1576, 0.6576, 0], ["In", "4f", 0, 0.5, 0.3396], ["Te", "4h", 0.185, 0.685, 0.5], ["S", "2a", 0, 0, 0], ["S", "8k", 0.3433, 0.8433, 0.1952]], "relaxed_in": "r²SCAN+rVV10", "starting_structure": "a calculated one from the Materials Project"}, "values": {"highest_mode_slope_cm-1_per_GPa": 6.6, "highest_mode_gruneisen_parameter": 0.72, "least_gruneisen_parameter_of_modes_from_50_cm-1": 0.2, "modes": [{"frequency_cm-1": 50, "symmetry": "Eu", "allowed_in": "infrared", "gruneisen_parameter": 1.0, "slope_cm-1_per_GPa": 1.3, "kinetic_energy_and_motion": "Ba 37%, In 33%, Te 25%"}, {"frequency_cm-1": 52, "symmetry": "Eg", "allowed_in": "Raman", "gruneisen_parameter": 2.1, "slope_cm-1_per_GPa": 2.8, "kinetic_energy_and_motion": "Ba 49%, In 26%, Te 18%"}, {"frequency_cm-1": 55, "symmetry": "Eg", "allowed_in": "Raman", "gruneisen_parameter": 0.7, "slope_cm-1_per_GPa": 1.1, "kinetic_energy_and_motion": "In 43%, Te 28%, Ba 23%"}, {"frequency_cm-1": 59, "symmetry": "B1g", "allowed_in": "Raman", "gruneisen_parameter": 2.4, "slope_cm-1_per_GPa": 3.7, "kinetic_energy_and_motion": "Te 99%"}, {"frequency_cm-1": 65, "symmetry": "Eg", "allowed_in": "Raman", "gruneisen_parameter": 2.4, "slope_cm-1_per_GPa": 4.0, "kinetic_energy_and_motion": "Ba 92%"}, {"frequency_cm-1": 67, "symmetry": "B1u", "allowed_in": "neither Raman nor infrared", "gruneisen_parameter": 1.5, "slope_cm-1_per_GPa": 2.7, "kinetic_energy_and_motion": "Te 59%, In 35%"}, {"frequency_cm-1": 67, "symmetry": "A1u", "allowed_in": "neither Raman nor infrared", "gruneisen_parameter": 1.4, "slope_cm-1_per_GPa": 2.4, "kinetic_energy_and_motion": "Ba 96%"}, {"frequency_cm-1": 68, "symmetry": "Eu", "allowed_in": "infrared", "gruneisen_parameter": 2.0, "slope_cm-1_per_GPa": 3.6, "kinetic_energy_and_motion": "Te 70%, Ba 16%"}, {"frequency_cm-1": 71, "symmetry": "A2u", "allowed_in": "infrared", "gruneisen_parameter": 2.0, "slope_cm-1_per_GPa": 3.6, "kinetic_energy_and_motion": "Ba 62%, Te 19%, In 16%"}, {"frequency_cm-1": 71, "symmetry": "A2g", "allowed_in": "neither Raman nor infrared", "gruneisen_parameter": 1.0, "slope_cm-1_per_GPa": 1.8, "kinetic_energy_and_motion": "Te 65%, Ba 33%"}, {"frequency_cm-1": 73, "symmetry": "Eu", "allowed_in": "infrared", "gruneisen_parameter": 1.8, "slope_cm-1_per_GPa": 3.5, "kinetic_energy_and_motion": "Ba 93%"}, {"frequency_cm-1": 75, "symmetry": "Eu", "allowed_in": "infrared", "gruneisen_parameter": 1.7, "slope_cm-1_per_GPa": 3.3, "kinetic_energy_and_motion": "Ba 70%, Te 17%"}, {"frequency_cm-1": 78, "symmetry": "A2g", "allowed_in": "neither Raman nor infrared", "gruneisen_parameter": 2.5, "slope_cm-1_per_GPa": 5.0, "kinetic_energy_and_motion": "Ba 66%, Te 34%"}, {"frequency_cm-1": 79, "symmetry": "Eg", "allowed_in": "Raman", "gruneisen_parameter": 0.8, "slope_cm-1_per_GPa": 1.6, "kinetic_energy_and_motion": "Ba 70%, In 18%"}, {"frequency_cm-1": 79, "symmetry": "B1g", "allowed_in": "Raman", "gruneisen_parameter": 1.9, "slope_cm-1_per_GPa": 3.9, "kinetic_energy_and_motion": "Ba 100%"}, {"frequency_cm-1": 84, "symmetry": "B1u", "allowed_in": "neither Raman nor infrared", "gruneisen_parameter": 1.5, "slope_cm-1_per_GPa": 3.3, "kinetic_energy_and_motion": "Ba 97%"}, {"frequency_cm-1": 87, "symmetry": "B2g", "allowed_in": "Raman", "gruneisen_parameter": 0.2, "slope_cm-1_per_GPa": 0.4, "kinetic_energy_and_motion": "In 42%, Te 36%"}, {"frequency_cm-1": 88, "symmetry": "Eu", "allowed_in": "infrared", "gruneisen_parameter": 1.0, "slope_cm-1_per_GPa": 2.3, "kinetic_energy_and_motion": "Ba 60%, In 20%"}, {"frequency_cm-1": 88, "symmetry": "A1g", "allowed_in": "Raman", "gruneisen_parameter": 1.4, "slope_cm-1_per_GPa": 3.2, "kinetic_energy_and_motion": "Ba 96%"}, {"frequency_cm-1": 95, "symmetry": "A1g", "allowed_in": "Raman", "gruneisen_parameter": 0.5, "slope_cm-1_per_GPa": 1.3, "kinetic_energy_and_motion": "Te 34%, Ba 32%, In 30%"}, {"frequency_cm-1": 102, "symmetry": "A2u", "allowed_in": "infrared", "gruneisen_parameter": 1.1, "slope_cm-1_per_GPa": 3.0, "kinetic_energy_and_motion": "Ba 70%, Te 29%"}, {"frequency_cm-1": 108, "symmetry": "Eg", "allowed_in": "Raman", "gruneisen_parameter": 2.0, "slope_cm-1_per_GPa": 5.5, "kinetic_energy_and_motion": "Ba 53%, In 25%, S 21%"}, {"frequency_cm-1": 109, "symmetry": "A1g", "allowed_in": "Raman", "gruneisen_parameter": 1.3, "slope_cm-1_per_GPa": 3.7, "kinetic_energy_and_motion": "Ba 66%, Te 23%"}, {"frequency_cm-1": 109, "symmetry": "Eu", "allowed_in": "infrared", "gruneisen_parameter": 1.8, "slope_cm-1_per_GPa": 5.0, "kinetic_energy_and_motion": "Ba 49%, S 27%, In 22%"}, {"frequency_cm-1": 120, "symmetry": "A2g", "allowed_in": "neither Raman nor infrared", "gruneisen_parameter": 1.1, "slope_cm-1_per_GPa": 3.5, "kinetic_energy_and_motion": "Ba 100%"}, {"frequency_cm-1": 125, "symmetry": "B2g", "allowed_in": "Raman", "gruneisen_parameter": 1.4, "slope_cm-1_per_GPa": 4.5, "kinetic_energy_and_motion": "Ba 83%, Te 16%"}, {"frequency_cm-1": 127, "symmetry": "Eg", "allowed_in": "Raman", "gruneisen_parameter": 1.4, "slope_cm-1_per_GPa": 4.6, "kinetic_energy_and_motion": "S 67%, In 23%; turns InS₂ groups"}, {"frequency_cm-1": 128, "symmetry": "Eu", "allowed_in": "infrared", "gruneisen_parameter": 1.6, "slope_cm-1_per_GPa": 5.3, "kinetic_energy_and_motion": "S 70%, In 17%; turns InS₂ groups"}, {"frequency_cm-1": 141, "symmetry": "B2u", "allowed_in": "neither Raman nor infrared", "gruneisen_parameter": 2.2, "slope_cm-1_per_GPa": 8.0, "kinetic_energy_and_motion": "S 100%; turns InS₂ groups"}, {"frequency_cm-1": 142, "symmetry": "Eg", "allowed_in": "Raman", "gruneisen_parameter": 1.1, "slope_cm-1_per_GPa": 4.1, "kinetic_energy_and_motion": "In 44%, Te 32%, S 23%; turns InS₂ groups"}, {"frequency_cm-1": 142, "symmetry": "A1u", "allowed_in": "neither Raman nor infrared", "gruneisen_parameter": 1.6, "slope_cm-1_per_GPa": 6.0, "kinetic_energy_and_motion": "S 100%; turns InS₂ groups"}, {"frequency_cm-1": 145, "symmetry": "B1u", "allowed_in": "neither Raman nor infrared", "gruneisen_parameter": 0.7, "slope_cm-1_per_GPa": 2.6, "kinetic_energy_and_motion": "In 44%, Te 35%, S 21%; shifts InS₂ groups"}, {"frequency_cm-1": 145, "symmetry": "B1g", "allowed_in": "Raman", "gruneisen_parameter": 2.1, "slope_cm-1_per_GPa": 8.0, "kinetic_energy_and_motion": "S 99%; turns InS₂ groups"}, {"frequency_cm-1": 148, "symmetry": "Eu", "allowed_in": "infrared", "gruneisen_parameter": 2.1, "slope_cm-1_per_GPa": 8.2, "kinetic_energy_and_motion": "S 79%"}, {"frequency_cm-1": 154, "symmetry": "Eg", "allowed_in": "Raman", "gruneisen_parameter": 1.9, "slope_cm-1_per_GPa": 7.8, "kinetic_energy_and_motion": "S 81%"}, {"frequency_cm-1": 157, "symmetry": "A2u", "allowed_in": "infrared", "gruneisen_parameter": 0.7, "slope_cm-1_per_GPa": 2.7, "kinetic_energy_and_motion": "In 43%, S 41%; bends InS₂ groups"}, {"frequency_cm-1": 161, "symmetry": "A2u", "allowed_in": "infrared", "gruneisen_parameter": 1.3, "slope_cm-1_per_GPa": 5.3, "kinetic_energy_and_motion": "S 59%, Te 20%"}, {"frequency_cm-1": 164, "symmetry": "A1g", "allowed_in": "Raman", "gruneisen_parameter": 0.8, "slope_cm-1_per_GPa": 3.4, "kinetic_energy_and_motion": "In 38%, Te 37%, S 25%; shifts InS₂ groups"}, {"frequency_cm-1": 165, "symmetry": "B1u", "allowed_in": "neither Raman nor infrared", "gruneisen_parameter": 1.2, "slope_cm-1_per_GPa": 5.0, "kinetic_energy_and_motion": "S 83%; bends InS₂ groups"}, {"frequency_cm-1": 168, "symmetry": "B2g", "allowed_in": "Raman", "gruneisen_parameter": 1.3, "slope_cm-1_per_GPa": 5.5, "kinetic_energy_and_motion": "S 78%, Te 19%"}, {"frequency_cm-1": 168, "symmetry": "A2g", "allowed_in": "neither Raman nor infrared", "gruneisen_parameter": 1.5, "slope_cm-1_per_GPa": 6.6, "kinetic_energy_and_motion": "S 98%; turns InS₂ groups"}, {"frequency_cm-1": 177, "symmetry": "B2g", "allowed_in": "Raman", "gruneisen_parameter": 0.59, "slope_cm-1_per_GPa": 2.7, "kinetic_energy_and_motion": "In 46%, Te 29%, S 20%; stretches In–Te"}, {"frequency_cm-1": 182, "symmetry": "Eu", "allowed_in": "infrared", "gruneisen_parameter": 0.62, "slope_cm-1_per_GPa": 2.9, "kinetic_energy_and_motion": "In 49%, Te 37%; stretches In–Te"}, {"frequency_cm-1": 190, "symmetry": "A1g", "allowed_in": "Raman", "gruneisen_parameter": 0.92, "slope_cm-1_per_GPa": 4.5, "kinetic_energy_and_motion": "S 78%; bends InS₂ groups"}, {"frequency_cm-1": 194, "symmetry": "Eu", "allowed_in": "infrared", "gruneisen_parameter": 1.62, "slope_cm-1_per_GPa": 8.2, "kinetic_energy_and_motion": "S 93%"}, {"frequency_cm-1": 211, "symmetry": "A2u", "allowed_in": "infrared", "gruneisen_parameter": 0.2, "slope_cm-1_per_GPa": 1.1, "kinetic_energy_and_motion": "S 93%"}, {"frequency_cm-1": 215, "symmetry": "Eu", "allowed_in": "infrared", "gruneisen_parameter": 1.33, "slope_cm-1_per_GPa": 7.5, "kinetic_energy_and_motion": "S 98%"}, {"frequency_cm-1": 221, "symmetry": "A1u", "allowed_in": "neither Raman nor infrared", "gruneisen_parameter": 0.49, "slope_cm-1_per_GPa": 2.8, "kinetic_energy_and_motion": "S 97%"}, {"frequency_cm-1": 319, "symmetry": "Eg", "allowed_in": "Raman", "gruneisen_parameter": 0.96, "slope_cm-1_per_GPa": 8.0, "kinetic_energy_and_motion": "S 86%; stretches In–S antisymmetrically"}, {"frequency_cm-1": 330, "symmetry": "Eu", "allowed_in": "infrared", "gruneisen_parameter": 0.86, "slope_cm-1_per_GPa": 7.4, "kinetic_energy_and_motion": "S 86%; stretches In–S antisymmetrically"}, {"frequency_cm-1": 336, "symmetry": "B1u", "allowed_in": "neither Raman nor infrared", "gruneisen_parameter": 0.83, "slope_cm-1_per_GPa": 7.3, "kinetic_energy_and_motion": "S 91%; stretches In–S symmetrically"}, {"frequency_cm-1": 336, "symmetry": "A2u", "allowed_in": "infrared", "gruneisen_parameter": 0.81, "slope_cm-1_per_GPa": 7.1, "kinetic_energy_and_motion": "S 91%; stretches In–S symmetrically"}, {"frequency_cm-1": 348, "symmetry": "B2g", "allowed_in": "Raman", "gruneisen_parameter": 0.74, "slope_cm-1_per_GPa": 6.7, "kinetic_energy_and_motion": "S 90%; stretches In–S symmetrically"}, {"frequency_cm-1": 356, "symmetry": "A1g", "allowed_in": "Raman", "gruneisen_parameter": 0.72, "slope_cm-1_per_GPa": 6.6, "kinetic_energy_and_motion": "S 87%; stretches In–S symmetrically"}], "bulk_modulus_GPa": 38, "percent_change_of_axes_for_1_percent_of_volume": {"a": 0.37, "c": 0.27}}, "ground_state": {"method": "r²SCAN+rVV10", "program": "dft", "energy_above_hull_meV_per_atom": 0, "magnetic_order": "none"}, "notes_on_the_results": {"notes": ["A separate calculation of its harmonic spectrum, by frozen waves, found no imaginary mode at its own wavevectors."]}, "run_times": {"this_property": ["r²SCAN+rVV10 relaxation in a fixed cell, 5 runs (26 atoms, 64 k-points): from 16 s (1 step) to 40 s (5 steps) on 16 vCPUs (AMD EPYC), summing to 2.2 min.", "r²SCAN+rVV10 finite-difference Γ-point phonons with their ground state, 3 runs (26 atoms, 36 k-points): 3.6 to 4.0 min each on 16 vCPUs (AMD EPYC), summing to 11 min.", "Together these used 3.6 vCPU-hours."]}}